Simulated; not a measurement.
{"formula": "Sr2CeIrO6", "space_group": "P2_1/c", "property": "lattice thermal conductivity", "of": {"temperature_K": 300}, "method": {"name": "the phonons' Boltzmann equation with three-phonon, four-phonon and isotope scattering but none by electrons or spins, and wave-like tunnelling between branches, on forces from r²SCAN", "program": "The DFT code, phono3py 4.13 and FourPhonon 1.3, with our own scripts for the force constants", "known_error": "Our test against measurement left out runs that failed such a check."}, "notes": ["The supercells' electrons are smeared by 0.2 eV, which weakens any anomaly that comes from the Fermi surface.", "Wavevectors q are in the reciprocal axes of the conventional cell.", "The values leave out spin–orbit coupling.", "The remaining notes are on the crystal's structure and ground state.", "r²SCAN leaves the 4f electron of trivalent Ce at the Fermi level, which can make an insulator a metal. A partly filled 4f shell has several states in r²SCAN, and a calculation can end in one that is up to 0.1 eV per atom above the lowest.", "Without a U, r²SCAN can turn an insulating oxide or halide with moments into a metal.", "The magnetic orders were compared without spin–orbit coupling, which is strong on Ir, and can change which is lowest.", "r²SCAN can give a metal moments that are too large, or that the real one lacks, and can choose the wrong order."], "caution": "Some of these results are doubtful; see the notes after them.", "values": {"conductivity_W_per_m_K": null}, "structure": {"cell": {"a": 5.841, "b": 5.877, "c": 10.042, "beta": 124.99}, "sites": [["Sr", "4e", 0.2628, 0.0368, 0.7516], ["Ce", "2a", 0, 0, 0], ["Ir", "2d", 0.5, 0, 0.5], ["O", "4e", 0.1887, 0.0178, 0.266], ["O", "4e", 0.2668, 0.7066, 0.0411], ["O", "4e", 0.3438, 0.2293, 0.0418]], "relaxed_in": "r²SCAN", "starting_structure": "a measured one from the Crystallography Open Database"}, "ground_state": {"method": "r²SCAN", "program": "dft", "energy_above_hull_meV_per_atom": 15, "magnetic_order": "ferromagnetic", "kind_of_order_is_decided_in_this_method": false}, "notes_on_the_results": {"notes": ["The conductivity isn't settled, since the fitted force constants miss the cubic forces by 28.6%, where the limit is 25%. That is a failure of the fit, which in a magnet or a metal can come of the electrons changing their state as the atoms move.", "The solution itself came to 3.67 W/(m K), as a mean over directions. That and the figures below may be far off, and count as no values. The force constants were fitted to the forces in 64 randomly displaced supercells, without the long-range forces of Born charges, which need a gap.", "By direction, the solution came to 3.54 W/(m K) along a, 3.47 along b and 3.79 along c, and its principal values are 3.47, 3.53 and 4.00. The lowest lies along b.", "The forces are those of the ferromagnetic state that was calculated, at 0 K. Heat that the spins carry is left out, and so is their scattering of phonons. That scattering would lower the lattice's part, above all where the spins are disordered. In r²SCAN the crystal has no gap, or one of under 0.1 eV. Heat that electrons carry, which is most of a good metal's, is left out, and so is their scattering of phonons. In our test, InAs, InSb and black phosphorus, whose calculated gaps are under 0.1 eV, came within 13% of their measured conductivities. Cu, TiC and θ-TaN came within 15% of the lattice's part in published calculations that have that scattering, but W was 4 times as high. Al was about 2 to 3.5 times as high as published even without it. TiN, HfN, TaC and NbC, which were checked for their high values, were 4 to 9 times as high as published lattice parts.", "The heat capacity is 2.47 MJ/(m³ K). In displacements as large as classical thermal motion's, the cubic forces are 16% of the harmonic ones. The strongest bonds set that figure, which says little of a loosely held atom. Over all the modes, most of which carry little heat, the phonons' widths are on average 2.5% of their frequencies. Four-phonon collisions make 5% of the scattering of those that carry the heat.", "Half of the heat is carried by phonons below 54 cm⁻¹, and nine tenths below 141, in a spectrum that reaches 700 and whose widest gap runs from 542 to 656. Half is carried by free paths of over 31 nm, in modes that hold 0.60% of the heat capacity. Half is carried by phonons that are faster than 2.5 km/s, and half by those that live longer than 11 ps. These medians follow whichever modes still carry the heat, so more scattering can raise them.", "By frequency, in steps of 25 cm⁻¹ from zero, the shares of the heat are 10, 36, 23, 10, 5, 7, 1, 2 and 1%, with 4% above 225. By branch, counted from the lowest at each wavevector, the first 6 carry 21, 21, 27, 3, 5 and 1%, and the other 54 together 22%.", "These are the 8 modes with the largest shares of the heat on this mesh of 315 wavevectors, each with its number of equivalent wavevectors, its frequency, speed and lifetime, and their joint share: branch 3 at q = (1/9, 0, 0), ×2, 41 cm⁻¹, 5.2 km/s, 30 ps, 3.9%; branch 3 at q = (0, 1/7, 0), ×2, 44 cm⁻¹, 5.2 km/s, 23 ps, 3.6%; branch 3 at q = (1/9, 0, −1/5), ×2, 40 cm⁻¹, 5.2 km/s, 27 ps, 3.5%; branch 3 at q = (0, 1/7, 1/5), ×4, 62 cm⁻¹, 5.1 km/s, 14 ps, 3.3%; branch 3 at q = (0, 0, 1/5), ×2, 48 cm⁻¹, 5.6 km/s, 21 ps, 3.3%; branch 3 at q = (1/9, 1/7, −1/5), ×4, 61 cm⁻¹, 5.1 km/s, 14 ps, 3.2%; branch 3 at q = (1/9, 1/7, 0), ×4, 62 cm⁻¹, 5.1 km/s, 11 ps, 2.5%; branch 2 at q = (1/9, 0, −1/5), ×2, 23 cm⁻¹, 3.1 km/s, 38 ps, 1.7%. The modes nearest Γ also stand for the longer waves that the mesh misses, so their shares, and those of the lowest frequencies, depend on the mesh.", "It would be 5% higher without four-phonon scattering, the same with one isotope of each element, and the same by relaxation times, which treat every collision as resisting the flow. Tunnelling between modes gives 10% of it, or 0.38 W/(m K), which is left out of the shares of the heat above. Our own correction for the longest sound waves, which phono3py's mesh samples poorly, gives 16% of the conductivity. In grains of 100 nm, whose walls scatter every phonon, it is 2.66 W/(m K), or 72% as much. That includes 0.38 W/(m K) of tunnelling, which was calculated again with the walls' scattering added to the modes' widths. Of the heat in those grains, tunnelling aside, half is carried below 62 cm⁻¹ and nine tenths below 172, and the lowest three branches carry 58%. With tunnelling, the conductivity within such a grain is 2.59 W/(m K) along a, 2.54 along b and 2.72 along c. Tunnelling isn't calculated again for the mean values without four-phonon scattering and with one isotope of each element, but is held at 0.38 W/(m K).", "By the fitted force constants, the lowest optical mode at Γ is 73 cm⁻¹, with 40% of its kinetic energy on Sr, 25% on Ce, 23% on Ir and 12% on O; and the lowest mode of the waves that double the cell, at q = (0, 0, 1/2), is 47 cm⁻¹, moving the atoms mostly along a, with 32% of its kinetic energy on Sr, 27% on Ir, 26% on Ce and 15% on O. A mode can be low because its atoms are heavy, so these shares needn't show which atom is held most loosely.", "A separate calculation of its harmonic spectrum, by frozen waves, found no imaginary mode at its own wavevectors.", "The remaining notes are on the crystal's structure and ground state.", "The magnetic order is undecided, since the lowest states are too close to rank with confidence.", "Spin–orbit coupling takes the ground state's density of states at the Fermi level from 0.16 to 0.24 per eV per atom."]}, "run_times": {"this_property": ["Drawing of randomly displaced supercells: 2 s on 4 vCPUs (AMD EPYC).", "r²SCAN single point, 74 runs (spin-polarised): from 68 s (80 atoms, 15 k-points) to 5.6 min (100 atoms, 36 k-points) on 16 vCPUs, summing to 3.0 h.", "phono3py and FourPhonon, phonon Boltzmann transport with three-phonon scattering and randomly sampled four-phonon processes, after a fit of force constants to given forces (20 atoms, 315 three-phonon q-points): 5.6 min on 16 vCPUs (AMD EPYC).", "Together these used 49 vCPU-hours."]}}